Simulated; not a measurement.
{"material": "amorphous SiO₂/largely crystalline HfO₂ with an oxide layer of 75% P and 25% Ge", "family": "dipole layers between amorphous silica and largely crystalline hafnia", "design": {"dopant": "P", "codopant": "Ge", "share": 25}, "added_cations_1e14_per_cm2": {"Ge": 1.81, "P": 5.44}, "method": "Learned potentials made this structure. NEP89 quenched the two films, and PET-MAD relaxed them, and then, with every mass set to 25 u, melted the middle of the stack at 5000 K, held it at 3200 K for 4.5 ps, cooled it to 1400 K in 9 ps and then to 100 K, and relaxed it. r²SCAN at 500 eV (PAW, Γ point, dipole correction) then relaxed it for up to 12 steps, towards 0.12 eV/Å. Atoms tagged 0 stayed where the potentials put them, and those tagged 2 moved as one body. The undoped stacks' and crystalline oxides' values were calculated beforehand in the DFT code, with the same PAW files. A threshold shift is the vacuum step of a blank, which is the same stack with a layer of HfO₂, less this stack's. In trials with P alone, no chain of bonds joined the silica to the hafnia in 3 of 16 cells. The shift of such a cell is that of two separate faces with the oxide between them, and not of a bonded gate stack.", "check_against_measurements": "This method missed its check: for six elements, differences between mean shifts were 0.32 V off, where 0.25 was allowed and predicting no change gives 0.44. That supports a large change's direction, and not its size. The other quantities are unchecked. No measured shift was compared for Ge. No measured shift was compared for P.", "limits": "There is no silicon channel, gate metal or fixed charge, and the layer was put at the interface by hand. The potentials have no explicit long-range electrostatics. PET-MAD's energies favour large dipoles more than r²SCAN's do, so it probably exaggerates differences between layers. The slab's free faces can set its gap. The melt's height is fixed by an assumed volume for each oxide, which the added thickness mostly repeats.", "note": "This is one small glass. Its step scatters from glass to glass by 0.6 to 1.2 V, depending on the layer, so only the mean of many is a prediction. A state's shares are as the DFT code divides it among the atoms, and another division would give other shares.", "zero_of_the_shifts": "The blank only adds HfO₂ to HfO₂, which should shift nothing, yet its vacuum step lies 0.26 ± 0.05 V from that of the stack with no layer, for an unknown cause. So the zero of these shifts is unsure by about that much, and those from the blank were mostly more negative than the measured ones. This layer's mean shift is negative from the blank and positive from the stack with no layer, so the calculation doesn't show which way it moves a threshold.", "threshold_shift_of_all_cells_V": {"mean": -0.185, "standard_error": 0.107, "cells": 119, "mean_from_the_stack_with_no_layer": 0.08}, "r2SCAN": {"vacuum_step_hafnia_less_silica_eV": -0.359, "slab_gap_eV": 4.229, "highest_filled_state_shares": {"O": 0.94, "Si": 0.0, "Hf": 0.06, "P": 0.0, "Ge": 0.0}, "lowest_empty_state_shares": {"O": 0.39, "Si": 0.0, "Hf": 0.61, "P": 0.0, "Ge": 0.0}, "threshold_shift_V": -0.812, "largest_force_left_eV_per_angstrom": 0.094, "dopants": {"Ge": {"effective_coordination_number": 4.38, "oxygen_bond_angstrom": 1.793, "share_of_its_oxygens_on_Si": 0.0, "share_of_its_oxygens_on_Hf": 0.75}, "P": {"effective_coordination_number": 3.95, "oxygen_bond_angstrom": 1.539, "share_of_its_oxygens_on_Si": 0.0, "share_of_its_oxygens_on_Hf": 0.91}}, "Si_O_Si_bridges": 48, "oxygens_on_one_Si": 0, "O_O_bonds": 0}, "structure_from_the_learned_potentials": {"cell_angstrom": [10.5, 10.5, 30.0], "elements": "O O O O O Si Si O O O O O O O Si O O Si O O O Si Si Si Si O O Si O O O Si O Si O O O O O O O Si O O O Si O Si O O Si Si O O Si O Si O O Si Si O O O Si O Si O O Si O Si Hf Hf Hf Hf Hf O O O O Hf O O Hf O Hf Hf Hf O O O O Hf O Hf O O O O O O O O O O O O O O O Hf Hf O Hf O Hf O O O Hf O Hf O O O O Hf O Hf O Hf Hf Hf O O O O O O O O O Hf O O O O P P O Ge O P P P O O O O O O O O O O P Ge O O O", "tags": "111011110011111000011110100010110000011011011000010000010010110001100001212121212122212122111222111222212211211212212212111122111111212212212211111111111111111111111111111", "positions_angstrom": [[2.899, 8.621, 12.612], [2.362, 7.503, 10.308], [2.189, 4.601, 10.013], [6.349, 4.383, 5.747], [7.06, 8.92, 9.393], [3.11, 7.267, 11.729], [1.887, 4.509, 11.605], [4.72, 7.198, 11.454], [3.03, 7.819, 6.099], [0.044, 4.913, 8.478], [10.319, 0.267, 9.962], [8.057, 3.548, 12.048], [8.632, 9.82, 11.669], [6.128, 5.084, 11.538], [2.443, 10.07, 12.007], [4.617, 9.996, 6.268], [5.6, 1.878, 5.753], [1.66, 4.864, 8.534], [2.139, 3.711, 7.502], [2.442, 5.891, 12.295], [7.416, 7.51, 11.597], [6.548, 3.521, 11.465], [2.459, 8.821, 9.379], [7.954, 4.515, 6.011], [6.113, 6.566, 10.972], [3.749, 8.804, 8.448], [10.024, 2.492, 7.433], [2.183, 3.877, 5.881], [6.514, 2.946, 9.934], [4.959, 3.397, 7.827], [0.853, 10.213, 12.343], [9.533, 3.207, 11.468], [3.728, 3.622, 5.451], [8.817, 10.15, 6.147], [9.662, 0.844, 5.416], [1.021, 2.878, 5.285], [1.15, 9.013, 8.446], [5.396, 2.68, 12.259], [6.345, 6.518, 9.361], [2.187, 6.271, 7.939], [0.29, 4.195, 11.834], [3.927, 2.192, 11.727], [5.723, 0.973, 8.226], [9.506, 8.313, 9.804], [2.603, 10.063, 10.39], [6.803, 7.678, 8.298], [1.872, 5.429, 5.472], [10.202, 9.527, 8.93], [5.679, 7.827, 7.129], [3.411, 0.809, 12.433], [5.149, 3.364, 6.199], [10.038, 2.383, 5.805], [9.385, 9.998, 7.649], [8.171, 4.303, 7.627], [5.798, 0.552, 6.644], [4.089, 2.08, 10.089], [9.48, 3.697, 8.375], [8.848, 3.365, 5.265], [9.828, 1.74, 12.063], [4.233, 8.568, 6.934], [8.137, 8.675, 10.612], [9.321, 3.141, 9.864], [7.244, 10.468, 6.264], [8.555, 5.945, 5.495], [9.135, 7.288, 6.214], [2.795, 3.284, 12.133], [5.302, 2.338, 9.024], [8.223, 7.359, 7.573], [0.26, 7.228, 6.392], [1.817, 6.752, 6.427], [8.934, 8.699, 5.413], [10.032, 0.239, 11.567], [0.997, 1.336, 24.299], [5.98, 5.033, 20.811], [3.591, 3.087, 23.214], [0.205, 1.55, 20.687], [8.84, 6.587, 23.19], [3.428, 3.029, 21.136], [2.475, 4.835, 22.918], [6.265, 6.963, 20.972], [7.72, 4.838, 22.906], [3.966, 1.214, 20.428], [4.962, 3.091, 24.687], [7.404, 10.081, 24.724], [6.256, 1.335, 24.31], [7.131, 10.071, 21.454], [3.592, 6.588, 23.211], [6.632, 2.282, 16.17], [8.838, 10.086, 23.19], [2.148, 3.084, 24.735], [6.225, 3.013, 20.931], [1.354, 5.691, 19.423], [7.696, 8.708, 19.05], [6.257, 4.836, 24.307], [10.206, 3.086, 24.666], [1.001, 4.834, 24.301], [1.913, 0.804, 19.885], [9.563, 10.333, 20.743], [3.161, 9.729, 17.811], [5.001, 1.343, 22.728], [5.002, 8.337, 22.727], [7.405, 6.587, 24.722], [2.147, 6.587, 24.727], [0.314, 9.774, 16.46], [7.721, 8.336, 22.903], [10.248, 1.34, 22.709], [9.006, 2.85, 20.997], [9.785, 6.698, 18.784], [10.249, 8.34, 22.711], [5.672, 0.559, 19.692], [6.576, 1.182, 14.427], [6.258, 8.334, 24.306], [6.741, 8.383, 17.327], [7.405, 3.088, 24.724], [1.0, 8.338, 24.298], [4.295, 5.269, 19.923], [3.59, 10.09, 23.21], [4.961, 10.09, 24.682], [8.805, 5.667, 14.222], [2.146, 10.087, 24.731], [1.332, 0.034, 17.957], [9.128, 6.554, 21.112], [7.283, 1.425, 20.597], [8.437, 8.002, 16.179], [10.207, 6.588, 24.665], [4.961, 6.588, 24.687], [0.69, 8.732, 19.051], [5.746, 8.892, 20.768], [4.761, 8.259, 16.536], [2.751, 4.148, 19.516], [6.321, 3.875, 17.518], [9.354, 8.316, 20.085], [8.838, 3.087, 23.191], [9.905, 4.918, 20.014], [2.473, 1.339, 22.916], [10.249, 4.835, 22.713], [2.218, 1.583, 16.908], [2.476, 8.34, 22.917], [4.999, 4.841, 22.728], [3.895, 9.857, 21.163], [10.205, 10.092, 24.664], [7.72, 1.336, 22.912], [7.837, 1.848, 18.656], [8.085, 7.8, 14.066], [8.197, 5.221, 16.647], [6.372, 6.42, 17.757], [6.66, 6.393, 14.912], [6.33, 9.017, 14.354], [7.065, 10.285, 14.836], [3.354, 2.556, 17.213], [3.807, 2.352, 18.704], [1.046, 7.084, 18.308], [0.92, 3.458, 20.32], [7.653, 5.232, 15.099], [7.129, 5.118, 17.84], [9.124, 2.321, 17.949], [10.069, 7.98, 14.144], [4.561, 2.307, 16.309], [2.933, 7.267, 18.113], [8.489, 9.978, 14.403], [10.24, 1.354, 18.483], [0.776, 7.033, 16.566], [6.874, 10.39, 16.423], [5.054, 8.486, 18.846], [8.733, 2.221, 16.478], [2.82, 3.988, 17.376], [3.908, 8.396, 17.788], [10.259, 8.257, 15.84], [9.625, 3.711, 18.308], [7.042, 3.841, 14.914], [7.654, 4.989, 19.293]]}, "structure_after_r2SCAN": {"cell_angstrom": [10.5, 10.5, 30.0], "elements": "O O O O O Si Si O O O O O O O Si O O Si O O O Si Si Si Si O O Si O O O Si O Si O O O O O O O Si O O O Si O Si O O Si Si O O Si O Si O O Si Si O O O Si O Si O O Si O Si Hf Hf Hf Hf Hf O O O O Hf O O Hf O Hf Hf Hf O O O O Hf O Hf O O O O O O O O O O O O O O O Hf Hf O Hf O Hf O O O Hf O Hf O O O O Hf O Hf O Hf Hf Hf O O O O O O O O O Hf O O O O P P O Ge O P P P O O O O O O O O O O P Ge O O O", "tags": "111011110011111000011110100010110000011011011000010000010010110001100001212121212122212122111222111222212211211212212212111122111111212212212211111111111111111111111111111", "positions_angstrom": [[2.871, 8.602, 12.615], [2.346, 7.495, 10.304], [2.173, 4.599, 10.014], [6.349, 4.383, 5.747], [7.052, 8.941, 9.359], [3.078, 7.249, 11.734], [1.834, 4.501, 11.6], [4.687, 7.18, 11.446], [3.03, 7.819, 6.099], [0.044, 4.913, 8.478], [10.317, 0.264, 9.959], [8.013, 3.484, 12.054], [8.61, 9.832, 11.64], [6.16, 5.099, 11.532], [2.43, 10.054, 12.014], [4.617, 9.996, 6.268], [5.6, 1.878, 5.753], [1.66, 4.864, 8.534], [2.139, 3.711, 7.502], [2.408, 5.873, 12.287], [7.371, 7.552, 11.563], [6.508, 3.519, 11.472], [2.457, 8.813, 9.381], [7.954, 4.515, 6.011], [6.085, 6.57, 10.961], [3.749, 8.804, 8.448], [10.024, 2.492, 7.433], [2.183, 3.877, 5.881], [6.479, 2.942, 9.942], [4.959, 3.397, 7.827], [0.839, 10.2, 12.336], [9.495, 3.203, 11.466], [3.728, 3.622, 5.451], [8.817, 10.15, 6.147], [9.662, 0.844, 5.416], [1.021, 2.878, 5.285], [1.15, 9.013, 8.446], [5.313, 2.731, 12.244], [6.33, 6.527, 9.355], [2.187, 6.271, 7.939], [0.231, 4.222, 11.812], [3.869, 2.189, 11.71], [5.723, 0.973, 8.226], [9.495, 8.313, 9.795], [2.595, 10.046, 10.398], [6.803, 7.678, 8.298], [1.872, 5.429, 5.472], [10.202, 9.527, 8.93], [5.679, 7.827, 7.129], [3.401, 0.795, 12.424], [5.149, 3.364, 6.199], [10.038, 2.383, 5.805], [9.385, 9.998, 7.649], [8.171, 4.303, 7.627], [5.798, 0.552, 6.644], [4.051, 2.068, 10.072], [9.48, 3.697, 8.375], [8.848, 3.365, 5.265], [9.84, 1.745, 12.047], [4.233, 8.568, 6.934], [8.122, 8.697, 10.577], [9.285, 3.144, 9.859], [7.244, 10.468, 6.264], [8.555, 5.945, 5.495], [9.135, 7.288, 6.214], [2.7, 3.241, 12.107], [5.278, 2.333, 9.026], [8.223, 7.359, 7.573], [0.26, 7.228, 6.392], [1.817, 6.752, 6.427], [8.934, 8.699, 5.413], [10.027, 0.241, 11.564], [1.07, 1.475, 24.109], [5.952, 5.203, 20.615], [3.665, 3.226, 23.024], [0.133, 1.67, 20.483], [8.913, 6.726, 23.001], [3.44, 3.126, 20.915], [2.548, 4.974, 22.729], [6.294, 7.12, 20.776], [7.794, 4.976, 22.716], [3.826, 1.299, 20.176], [5.036, 3.23, 24.498], [7.478, 10.22, 24.534], [6.33, 1.474, 24.12], [7.04, 10.22, 21.301], [3.666, 6.727, 23.022], [6.485, 2.442, 15.988], [8.911, 10.225, 23.0], [2.222, 3.223, 24.545], [6.286, 3.239, 20.813], [1.302, 5.824, 19.182], [7.6, 8.843, 18.882], [6.33, 4.975, 24.118], [10.28, 3.225, 24.476], [1.074, 4.973, 24.111], [1.803, 0.89, 19.643], [9.494, 10.448, 20.594], [3.078, 9.912, 17.582], [5.075, 1.482, 22.539], [5.076, 8.476, 22.537], [7.479, 6.726, 24.532], [2.221, 6.726, 24.538], [0.255, 9.889, 16.197], [7.794, 8.475, 22.713], [10.322, 1.479, 22.519], [9.015, 2.981, 20.796], [9.716, 6.825, 18.561], [10.323, 8.479, 22.521], [5.598, 0.773, 19.513], [6.534, 1.353, 14.24], [6.332, 8.473, 24.116], [6.648, 8.523, 17.154], [7.478, 3.227, 24.534], [1.074, 8.476, 24.109], [4.218, 5.448, 19.804], [3.663, 10.229, 23.021], [5.034, 10.229, 24.493], [8.592, 5.78, 13.974], [2.22, 10.226, 24.542], [1.226, 0.184, 17.698], [9.155, 6.675, 20.909], [7.202, 1.58, 20.472], [8.344, 8.136, 16.013], [10.281, 6.727, 24.475], [5.034, 6.727, 24.497], [0.587, 8.88, 18.8], [5.723, 9.033, 20.562], [4.682, 8.418, 16.329], [2.718, 4.287, 19.325], [6.202, 4.013, 17.362], [9.29, 8.431, 19.883], [8.912, 3.226, 23.001], [9.876, 5.043, 19.779], [2.547, 1.478, 22.726], [10.323, 4.974, 22.523], [2.063, 1.771, 16.659], [2.55, 8.479, 22.728], [5.073, 4.98, 22.538], [3.867, 9.973, 20.972], [10.278, 10.231, 24.475], [7.794, 1.475, 22.723], [7.748, 1.989, 18.513], [7.965, 7.949, 13.883], [8.055, 5.346, 16.422], [6.255, 6.555, 17.572], [6.507, 6.592, 14.766], [6.254, 9.224, 14.071], [6.991, 10.449, 14.652], [3.213, 2.718, 16.984], [3.669, 2.464, 18.464], [0.973, 7.224, 18.081], [0.904, 3.578, 20.084], [7.463, 5.396, 14.898], [7.026, 5.26, 17.645], [9.007, 2.441, 17.759], [9.943, 8.071, 13.942], [4.42, 2.455, 16.079], [2.846, 7.45, 17.889], [8.429, 10.131, 14.295], [10.119, 1.447, 18.251], [0.69, 7.15, 16.341], [6.73, 10.523, 16.226], [4.955, 8.667, 18.643], [8.573, 2.353, 16.296], [2.741, 4.164, 17.17], [3.823, 8.577, 17.574], [10.157, 8.369, 15.635], [9.549, 3.819, 18.096], [6.808, 4.025, 14.723], [7.611, 5.148, 19.066]]}, "run_times": ["melt and quench of 2 cells with the learned potential PET-MAD, 64 runs (171 atoms): 2,592 to 8,457 s each on 4 vCPUs (AMD EPYC, Intel Xeon).", "r²SCAN relaxation, 127 runs (171 atoms): 116 to 1,870 s each on 16 vCPUs (AMD EPYC, Intel Xeon).", "HSE06 single point, 4 runs (171 atoms): 499 to 594 s each on 16 vCPUs (AMD EPYC)."]}